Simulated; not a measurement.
{"title": "The resistivity that dilute Pd adds to Ta", "method": "Plane-wave PAW DFT in our DFT code, at 570 eV with a Fermi–Dirac smearing of 0.1 eV. In a small cell of 64 sites, r²SCAN relaxed each defect from one or more shaken starts with no symmetry, and the lowest end was searched for lower electronic and magnetic states in each functional but LAK, which is run without spin, and only where r²SCAN finds no moment. A moment that gains under 0.01 eV is dropped. That form, and up to two within 0.2 eV of it, were then relaxed with their symmetry held in a large cell of 216 sites at the crystal's own lattice, which chose between them. The resistivity is that of a lone defect in the infinite metal, to all orders in the large cell's self-consistent potential (on 4×4×4 k-points), and is averaged over its equivalent sites and orientations. One at.% is one defect for each 100 of the crystal's atoms. PBEsol, RPBE and LAK take the same structure, scaled to their own volume of the crystal. It's the cold, dilute limit, with no phonons, clusters or Kondo effect, and with no spin–orbit coupling unless that is named.", "our tests": "In our r²SCAN tests on about ten symmetric defects in six good metals, a denser mesh or a smearing of 0.04 eV changed the resistivity by at most 2%, and a cell of half the size by at most 4% (or 5% for one very weak scatterer). On 28 impurities' places, about twice as many fresh starts of the same kinds found nothing lower by more than about 0.01 eV, but other kinds of start often did. The functionals' spread is no bound on the error. Where H, B, C, N, O, F, P, S, Cl or Ar stands for a host atom, it was also searched from farther off that site. That found a lower form or pair at about one site in five, as their records say. Other guests had that search only in a few roomy hosts. About 600 of the searched sites also had a wider search in VASP, which led to a still lower form or pair at about 4% of them, so some of the rest probably have one too.", "lab check": "This method passed its lab check on elemental metals. The main method differed from the measured residual resistivities of 67 solutes and vacancies, in 12 elemental metals, by 30% on average, where our limit for passing is 35%. The 6 vacancies were off by a factor of 1.6 on average (5 too high), and the 12 solutes in cobalt by a factor of 1.6 on average (11 too low). The worst was a magnetic solute, too low by a factor of 4.9 in r²SCAN, but within a quarter in three other functionals. The main method differed from 6 less certain values, among them Ru's only two, by a factor of 2.3 on average. We found no measurement for Rh, Ir or a compound.", "host": {"formula": "Ta", "structure": "bcc", "space group": "Im-3m (229)", "a, b and c in r²SCAN, Å": [3.305, 3.305, 3.305]}, "defects": [{"defect": "Pd on the Ta site", "the added resistivity in the dilute limit, in µΩ·cm per at.%, as a mean over directions": {"r²SCAN": 3.04, "PBEsol": 2.89, "RPBE": 3.07, "LAK": 3.54}, "the methods' range, as % of their mean": 21, "that resistivity from the small cell, in r²SCAN": {"relaxed": 3.05, "with the host's atoms left on their sites": 2.94, "relaxed, with spin–orbit coupling": 3.11}, "the relaxed defect, in r²SCAN": {"nearest atoms' distances from it, Å (and those of their sites in the perfect crystal)": ["8 Ta at 2.87 (2.86)", "6 Ta at 3.32 (3.31)"], "largest move of a host atom, Å": 0.02, "swelling of the crystal at a fixed number of sites, Å³, from the stress": -4.1, "Bader charge, e": -1.33}, "search": {"starts": 1}}], "series": ["The resistivity of Pd in place of an atom in conductors for wiring", "The resistivity of foreign atoms on the Ta site of Ta"], "structures, in r²SCAN": {"crystal": {"primitive vectors, Å": [[-1.6527, 1.6527, 1.6527], [1.6527, -1.6527, 1.6527], [1.6527, 1.6527, -1.6527]], "atoms, Å": ["Ta 0 0 0"], "supercell, in primitive vectors": [[6, 0, 0], [0, 6, 0], [0, 0, 6]]}, "Pd on the Ta site": {"place in the crystal, Å": [0.0, 0.0, 0.0], "nearest atoms, from there": ["Pd 0 0 0", "Ta 1.655 1.655 -1.655", "Ta -1.655 -1.655 1.655", "Ta 1.655 -1.655 1.655", "Ta -1.655 1.655 -1.655", "Ta -1.655 1.655 1.655", "Ta 1.655 1.655 1.655", "Ta 1.655 -1.655 -1.655", "Ta -1.655 -1.655 -1.655", "Ta 3.32 0 0", "Ta -3.32 0 0", "Ta 0 3.32 0", "Ta 0 0 3.32", "Ta 0 -3.32 0", "Ta 0 0 -3.32", "Ta 0 -3.293 3.293", "Ta 0 3.293 -3.293", "Ta -3.293 0 3.293", "Ta 3.293 3.293 0", "Ta 3.293 0 3.293", "Ta -3.293 3.293 0", "Ta 0 3.293 3.293", "Ta 0 -3.293 -3.293", "Ta 3.293 0 -3.293", "Ta 3.293 -3.293 0", "Ta -3.293 0 -3.293", "Ta -3.293 -3.293 0"]}}, "run_times": ["r²SCAN relaxation of the perfect crystal in our DFT code (1 atoms): 8 s on 8 vCPUs (AMD EPYC).", "r²SCAN relaxations from several starts, without symmetry, in our DFT code (64 atoms): 1,587 s on 16 vCPUs (Intel Xeon).", "r²SCAN search for lower electronic states in our DFT code (64 atoms): 4,796 s on 16 vCPUs (Intel Xeon).", "PBEsol stresses of the perfect crystal, for its volume, in our DFT code (1 atoms): 8 s on 8 vCPUs (AMD EPYC).", "PBEsol search for lower electronic states in our DFT code (64 atoms): 342 s on 16 vCPUs (AMD EPYC).", "RPBE stresses of the perfect crystal, for its volume, in our DFT code (1 atoms): 8 s on 8 vCPUs (AMD EPYC).", "RPBE search for lower electronic states in our DFT code (64 atoms): 470 s on 16 vCPUs (Intel Xeon 6975P-C).", "r²SCAN relaxation in our DFT code (216 atoms): 647 s on 16 vCPUs (Intel Xeon Platinum 8488C).", "r²SCAN residual resistivity in our DFT code, in which at least one calculation stopped for want of memory: 848 s on 16 vCPUs (AMD EPYC 9755).", "r²SCAN residual resistivity in our DFT code (216 atoms): 33 s on one H100.", "PBEsol residual resistivity in our DFT code, in which at least one calculation stopped for want of memory: 430 s on 16 vCPUs (Intel Xeon 6975P-C).", "PBEsol residual resistivity in our DFT code (216 atoms): 36 s on one H100.", "RPBE residual resistivity in our DFT code, in which at least one calculation stopped for want of memory: 555 s on 16 vCPUs (Intel Xeon Platinum 8488C).", "RPBE residual resistivity in our DFT code (216 atoms): 39 s on one H100.", "LAK stresses of the perfect crystal, for its volume, in our DFT code (1 atoms): 8 s on 8 vCPUs (AMD EPYC).", "LAK residual resistivity in our DFT code, in which at least one calculation stopped for want of memory: 341 s on 16 vCPUs (AMD EPYC 9755).", "LAK residual resistivity in our DFT code (216 atoms): 37 s on one H100.", "r²SCAN residual resistivity in our DFT code, 2 runs (64 atoms): 193 to 228 s each on 16 vCPUs (Intel Xeon 6975P-C).", "r²SCAN+SOC residual resistivity in our DFT code, in which at least one calculation stopped for want of memory: 935 s on 16 vCPUs (Intel Xeon 6975P-C).", "r²SCAN+SOC residual resistivity in our DFT code (64 atoms): 38 s on one H100.", "r²SCAN single point on the perfect supercell in our DFT code, 2 runs (64 to 216 atoms): 75 to 311 s each on 16 vCPUs (Intel Xeon, Intel Xeon 6975P-C).", "PBEsol single point on the perfect supercell in our DFT code (216 atoms): 241 s on 16 vCPUs (Intel Xeon 6975P-C).", "RPBE single point on the perfect supercell in our DFT code (216 atoms): 141 s on 16 vCPUs (AMD EPYC).", "r²SCAN stresses of the perfect crystal, for its volume, in our DFT code (1 atoms): 9 s on 8 vCPUs (AMD EPYC)."]}